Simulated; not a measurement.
{"formula": "Mg4In3Bi4", "space_group": "Immm", "property": "electric field gradients and quadrupole couplings", "method": {"name": "r²SCAN+rVV10", "program": "dft", "known_error": "In our tests on 74 crystals, 83 quadrupole couplings of various elements lay typically 10% from the measured ones, and within 25% four times in five, though small ones can be far off."}, "notes": ["The gradients are for atoms at rest. Vzz is the tensor's principal value of largest size. A coupling is the size of eQVzz/h, for the isotope's tabulated quadrupole moment Q (Stone, IAEA, INDC(NDS)-0833, 2021, and for Bi arXiv:2503.19488). A site's number counts its element's sites in the structure's order. The gradients are calculated with harder PAW data than usual, which can change the gradients at elements other than Bi by about a tenth.", "Spin–orbit coupling is left out, which can move the gradients at and beside In and Bi. In our tests it moved some heavy elements' by next to nothing, and Bi's in Bi₂Se₃ by over half.", "At Mg, In1 and In2, a coarser mesh of k-points may change the gradient by up to a quarter, or by 0.04 × 10²¹ V/m² where it is small."], "caution": "Some of these results are doubtful; see the notes after them.", "values": {"sites": {"Mg": {"Vzz_1e21_V_per_m2": -0.43, "asymmetry": 0.29, "isotope": "25Mg", "quadrupole_coupling_size_MHz": 2.09, "highest_NQR_line_MHz": 0.616}, "In1": {"Vzz_1e21_V_per_m2": -10.5, "asymmetry": 0.96, "isotope": "115In", "quadrupole_coupling_size_MHz": 196, "highest_NQR_line_MHz": 30.0}, "In2": {"Vzz_1e21_V_per_m2": 3.35, "asymmetry": 0.33, "isotope": "115In", "quadrupole_coupling_size_MHz": 62.6, "highest_NQR_line_MHz": 10.3}, "Bi1": {"Vzz_1e21_V_per_m2": -37.9, "asymmetry": 0.91, "Vzz_axis": "along c (towards a neighbouring Mg)", "isotope": "209Bi", "quadrupole_coupling_size_MHz": 386, "highest_NQR_line_MHz": 59.9}, "Bi2": {"Vzz_1e21_V_per_m2": -16.3, "asymmetry": 0.72, "Vzz_axis": "along a", "isotope": "209Bi", "quadrupole_coupling_size_MHz": 166, "highest_NQR_line_MHz": 26.5}}}, "structure": {"cell": {"a": 4.641, "b": 7.64, "c": 17.32}, "sites": [["Mg", "8l", 0, 0.2558, 0.3263], ["In", "2a", 0, 0, 0], ["In", "4j", 0.5, 0, 0.403], ["Bi", "4h", 0, 0.2231, 0.5], ["Bi", "4i", 0, 0, 0.1969]], "relaxed_in": "r²SCAN+rVV10", "starting_structure": "a calculated one from the Alexandria database"}, "ground_state": {"method": "r²SCAN+rVV10", "program": "dft", "energy_above_hull_meV_per_atom": 76, "magnetic_order": "none"}, "notes_on_the_results": {"notes": ["By Löwdin's projections, Bi1's p orbital along the axis of Vzz holds 1.39 electrons, and the two across it 1.06 each on average; Bi2's p orbital along the axis of Vzz holds 1.60 electrons, and the two across it 1.46 each on average. These counts move charge from anions to cations, so they compare only between sites with like neighbours, and to about 0.03 electron. In our tests such counts followed large changes of a gradient, but not always those of about 10%.", "Where the asymmetry is near 1, Vzz's sign and axis say little."]}, "run_times": {"this_property": ["r²SCAN+rVV10 single point with electric field gradients, 2 runs (11 atoms, 800 eV cutoff): 38 s (384 k-points) and 54 s (648 k-points) on 16 vCPUs (AMD EPYC).", "r²SCAN+rVV10 single point (11 atoms, 384 k-points): 19 s on 16 vCPUs (AMD EPYC).", "Together these used 30 vCPU-minutes."]}}